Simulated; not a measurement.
{"film": "amorphous InGaZnO₄", "defect": "an oxygen vacancy", "method": "Plane-wave PAW DFT in VASP 6.6.1, with the potentials In_d, Ga_d_GW, Zn, O and H, at 450 eV, in a periodic amorphous cell of about 72 metal atoms, made self-consistent at the one k-point (¼, ¼, ¼). Each run begins with a rough one in PBEsol, which in a charged cell gives a BRMIX warning, as it starts from neutral atoms. Every run is a single point at a structure that r²SCAN relaxed in our DFT code, in a cell that a learned potential had quenched. A defect's structure is a minimum from a search about one site. It needn't be the lowest there, nor its charge the stable one. The cell has one defect for about 100 O, and a uniform background cancels any charge. Its O are matched to the perfect film's by the least movement, which also names any vacant site, and a distance from the defect is from the nearest of that site and its H. r²SCAN and LAK are meta-GGAs, and HSE06 is a screened hybrid. A shift is a core electron's binding energy, as XPS sees it, less its element's mean in the perfect cell. An initial-state shift has no hole, and is that of the depth of r²SCAN's 1s level, for the metals too. A shift with the hole comes from the cost in total energy of taking an electron from one atom's O 1s, In 3d, Ga 2p or Zn 2p shell and out of the cell, while the valence electrons relax, without spin, and the atoms and the other core electrons are held. That cost less the 1s level's depth is set against its mean over eight O, or two atoms of that metal, drawn at random from the perfect cell, and the difference is added to the initial-state shift. A defect's cell is aligned with the perfect one on the levels of the half of the atoms that lie furthest from the defect. The atoms described are any hydroxyl's O, the nearest metal to any H on metal and, where electrons are trapped, the nearby metal or pair of metals whose spheres gain most s electrons in r²SCAN. Beside an H, those must also match the metals that hold the electrons in our DFT code. If that leaves no O or no metal, the most changed one is added, which is that within 4 Å whose 1s level the defect moves most, up or down. In, Ga and Zn count as bonded to O within 2.65, 2.35 and 2.5 Å, and to H within 2.45, 2.2 and 2.25, and H to O within 1.3.", "film's_making": "The film is modelled by 8 cubic, periodic and stoichiometric cells of 168 atoms, with no surface and no hydrogen of their own. A learned potential cooled each from a melt, at 10 K/ps from 1,900 to 700 K, at no pressure. r²SCAN relaxed the cells to zero pressure, though a cube keeps a shear stress of about 1 GPa, and aged them: it put a vacancy (neutral, and +2) or a proton at each O, or a hydride beside each metal atom, relaxed, undid that and relaxed again, and kept any form that was over 0.04 eV lower with no O–O or metal–metal bond. A wider search can still find lower ones. A sputtered or ALD film isn't made so, and its structure may differ.", "known_errors": "An initial-state shift can have the wrong sign beside a defect: in our first 450 or so defects, r²SCAN's hole added 0.4 to 1.0 eV at a hydroxyl, and took 0.3 to 1.0 eV from a metal with trapped electrons, 0.2 ± 0.1 from a hydride's metal and 0.1 ± 0.2 from an O beside a vacancy. Beside a charged defect that was alone, with no free carriers, the shifts would be roughly 0.2 eV higher for each positive charge and lower for each negative one, which can be 100% of them, and that isn't added. The few drawn atoms leave the zero of the shifts with a hole unsure by about 0.04 eV, or 8% of a shift of 0.5 eV. In five defects' cells, a cutoff of 600 eV or four k-points moved r²SCAN's shifts by at most 0.01 eV, or 2% of their mean size. Between gases, such shifts were within about 5% of those of PySCF with all electrons, though each metal had only two or three gases. No larger cell was tried, and no second code has repeated a film.", "lab_check": "Against hydroxyls' measured O 1s shifts in eight crystalline hydroxides and oxyhydroxides, r²SCAN's were 14% (0.16 eV) off on average, mostly too small, which passes our bar of 25%. LAK's and HSE06's were 12% off. In amorphous InGaZnO₄, ZnGa₂O₄ and ZnAl₂O₄, seven separations of O 1s from a metal's line, less the same in that metal's own oxide, were 92% (0.23 eV) off in r²SCAN, which misses that bar, though the sources themselves scatter by 0.1 to 0.3 eV. The shifts of metal–metal bonds in GaSe and InSe had the right sign and were 33% too small, but are too few for a test. No shift at a vacancy or a hydride was checked.", "series": "XPS shifts: oxygen vacancies in amorphous InGaZnO₄", "cell": {"name": "cell 1, site 157", "atoms_with_no_defect": "In24 Ga24 Zn24 O96", "side_Å": 12.93, "film's_density_g/cm³": 5.84}, "charge": "+2", "metals_about_the_vacant_site_in_the_perfect_film": "GaZn2", "atoms_within_4_Å_of_the_defect_or_described_below,_by_their_numbers_in_this_cell,_xyz_in_Å": "the vacant site: 0.00 0.00 0.00; O 146: 1.69 0.35 0.47; Zn 62: 0.24 1.58 1.08; Ga 47: -0.94 0.73 -1.79; O 139: -1.44 1.93 -0.29; O 91: -2.50 -0.61 0.13; O 123: -0.81 -1.04 -2.23; Zn 64: 1.93 -1.42 1.06; Zn 58: -1.87 -0.70 1.92; O 138: -0.85 0.83 2.61; O 87: 0.52 1.48 -2.56; O 106: 1.11 3.06 0.13; Zn 48: 1.84 2.34 -1.45; In 5: -2.27 -2.25 -1.12; Ga 34: -3.21 0.98 -0.48; O 99: -1.18 -2.54 1.96; O 95: 2.33 -2.30 -1.63; O 148: 1.25 -1.43 3.13; O 107: -2.75 0.89 -2.28; Zn 60: 3.10 1.55 1.25; Zn 54: 0.99 0.49 3.55; O 82: 1.51 -3.39 0.71; O 124: 1.77 2.02 2.70; Ga 38: 1.05 -3.53 -1.15; O 132: -0.78 -3.65 -1.22", "about_this_form": ["A wider search in r²SCAN has since found a lower form at this site and charge."], "atoms": [{"line": "O 1s of atom 139", "is": "the most changed O within 4 Å", "neighbours_(and_how_many_O_each_metal_has)": "Ga at 1.97 Å (4 O), Ga at 1.99 Å (4 O), Ga at 2.02 Å (4 O), Zn at 2.20 Å (5 O)", "from_the_defect_Å": 2.43, "in_the_perfect_film": "Ga at 1.86 Å (4 O), Ga at 1.88 Å (4 O), Zn at 2.05 Å (5 O)", "moved_from_there_Å": 0.88, "initial-state_shift_in_r²SCAN_eV": 0.94, "of_which_the_change_from_the_perfect_film_eV": 1.05, "shift_with_the_hole_eV": {"r²SCAN": 0.87, "LAK": 0.89, "HSE06": 0.91}}, {"line": "Zn 2p of atom 48", "is": "the most changed metal within 4 Å", "neighbours": "O at 1.85, 1.89 and 1.93 Å; nearest metal Ga at 3.00 Å", "from_the_defect_Å": 3.32, "in_the_perfect_film": "O at 1.89, 1.96, 1.98 and 1.98 Å; nearest metal Zn at 2.87 Å", "moved_from_there_Å": 0.32, "initial-state_shift_in_r²SCAN_eV": 0.49, "of_which_the_change_from_the_perfect_film_eV": 0.88, "shift_with_the_hole_eV": {"r²SCAN": 0.36, "LAK": 0.31, "HSE06": 0.35}}], "other_atoms_within_4_Å": {"columns": "the atom (and its neighbours), its distance from the defect in Å, its initial-state shift in r²SCAN, and the change in that from the perfect film, in eV", "rows": ["O 146 (Zn3, was Zn4) 1.79 -0.41 -0.17", "Zn 62 (5 O) 1.93 0.14 0.28", "Ga 47 (4 O) 2.15 0.52 0.66", "O 91 (InGaZn) 2.58 0.03 0.27", "O 123 (InGaZn) 2.59 -0.15 0.13", "Zn 64 (4 O, was 3 O) 2.62 0.49 -0.32", "Zn 58 (4 O) 2.77 0.18 0.25", "O 138 (InZn3) 2.86 0.60 0.28", "O 87 (Ga2Zn) 3.00 0.67 0.30", "O 106 (GaZn2) 3.26 -0.12 0.29", "In 5 (5 O) 3.38 -0.10 -0.02", "Ga 34 (4 O) 3.39 0.37 0.55", "O 99 (Ga2Zn) 3.42 0.27 0.17", "O 95 (InGaZn, was InGaZn2) 3.66 -0.01 -0.91", "O 148 (Ga2Zn2, was Ga2Zn) 3.66 0.71 0.50", "O 107 (Ga2Zn) 3.68 0.11 0.09", "Zn 60 (4 O) 3.69 0.10 0.09", "Zn 54 (4 O) 3.71 0.40 0.14", "O 82 (InGaZn2, was InGaZn) 3.78 0.29 0.48", "O 124 (InZn3) 3.81 -0.20 -0.41", "Ga 38 (4 O) 3.86 -0.04 -0.08", "O 132 (In2Ga) 3.93 -0.26 0.13"]}, "initial-state_shifts_in_r²SCAN_of_the_cell's_95_O": {"mean_change_from_the_perfect_film_of_the_14_within_4_Å_eV": 0.16, "greatest_eV": {"here": 0.94, "at_the_same_sites_in_the_perfect_film": 0.9}, "number_over_+0.8_eV": {"here": 2, "at_the_same_sites_in_the_perfect_film": 1}}, "rough_addition_to_the_shifts_beside_the_defect_if_it_were_alone,_with_no_background_or_free_carriers,_as_a_point_charge_in_the_film's_calculated_static_permittivity_eV": 0.39, "mean_seconds_for_one_hole_on_16_vCPUs,_with_the_last_two_starting_from_r²SCAN's_orbitals": {"the start in PBEsol": 280, "r²SCAN": 374, "LAK": 397, "HSE06": 2676}, "run_times": ["r²SCAN ground state, with core levels and field gradients, in VASP, 2 runs (167 to 168 atoms): 577 to 661 s each on 16 vCPUs (AMD EPYC, Intel Xeon).", "single points with a core hole in r²SCAN, then LAK, then HSE06, in VASP, 2 runs (167 atoms): 3,561 to 3,895 s each on 16 vCPUs (Intel Xeon).", "LAK ground state, with core levels and field gradients, in VASP (167 atoms): 591 s on 16 vCPUs (Intel Xeon).", "HSE06 ground state, with core levels and field gradients, in VASP (167 atoms): 4,007 s on 16 vCPUs (AMD EPYC)."]}